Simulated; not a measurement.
{"series": "Zn adatoms on faces of Mo", "what_changes": "the face", "about": "These values are gathered from the members' own records, and the series may have further members that aren't given here. A pair of members is compared in the methods that have both. The methods disagree on it if two put it in opposite orders, each by more than any stated margin, and it's otherwise too close to tell if one is within that margin. Signs are counted likewise. A percentage is null where the mean size is within the margin. Agreement between methods doesn't show that they're right.", "quantities": [{"quantity": "barrier for hopping, in the easiest direction, in eV", "methods_and_checks": ["Plane-wave PAW in the DFT code. Sites and paths were searched on a learned potential that was corrected to each member's first method, and were converged in every semilocal one, while any hybrid's values are single points. A barrier for hopping is the highest saddle on the lowest route that was found from the adatom's lowest site to a copy of it, less that site's energy. On flat faces, mostly of metals, r²SCAN+rVV10's barriers have a median error of 26% against 87 measurements, which misses our mark of 20%."], "members": [{"member": "Mo(100)", "note": "Its own record lists a doubt.", "PBEsol": 0.829, "r²SCAN+rVV10": 0.77, "RPBE": 0.586}, {"member": "Mo(110)", "r²SCAN+rVV10": 0.267, "PBEsol": 0.244, "RPBE": 0.182}, {"member": "Mo(211)", "note": "Its own record lists a doubt.", "r²SCAN+rVV10": 0.347, "PBEsol": 0.32, "RPBE": 0.265}], "agreement": {"margin": 0.02, "all methods": {"on_each_member's_sign": {"agree": 3, "disagree": 0}, "on_each_pair's_order": {"agree": 3, "disagree": 0}}, "r²SCAN+rVV10 against PBEsol": {"on_each_member's_sign": {"agree": 3, "disagree": 0}, "on_each_pair's_order": {"agree": 3, "disagree": 0}, "mean_difference": -0.003, "mean_absolute_difference_as_percent_of_the_mean_size": 7.8, "mean_absolute_difference_in_changes_between_members_as_percent_of_their_mean_size": 14.7}, "RPBE against PBEsol": {"on_each_member's_sign": {"agree": 3, "disagree": 0}, "on_each_pair's_order": {"agree": 3, "disagree": 0}, "mean_difference": -0.12, "mean_absolute_difference_as_percent_of_the_mean_size": 25.8, "mean_absolute_difference_in_changes_between_members_as_percent_of_their_mean_size": 32.1}}}, {"quantity": "barrier for exchange with a surface atom, in eV", "methods_and_checks": ["Plane-wave PAW in the DFT code. Sites and paths were searched on a learned potential that was corrected to each member's first method, and were converged in every semilocal one, while any hybrid's values are single points. In an exchange the adatom takes a surface atom's place, and that atom becomes the adatom. On flat faces, mostly of metals, r²SCAN+rVV10's barriers have a median error of 26% against 87 measurements, which misses our mark of 20%."], "members": [{"member": "Mo(100)", "note": "Its own record lists a doubt.", "PBEsol": 1.315, "r²SCAN+rVV10": 1.431, "RPBE": 1.256}, {"member": "Mo(211)", "note": "Its own record lists a doubt.", "r²SCAN+rVV10": 1.687, "PBEsol": 1.607, "RPBE": 1.494}], "agreement": {"margin": 0.02, "all methods": {"on_each_member's_sign": {"agree": 2, "disagree": 0}, "on_each_pair's_order": {"agree": 1, "disagree": 0}}, "r²SCAN+rVV10 against PBEsol": {"on_each_member's_sign": {"agree": 2, "disagree": 0}, "on_each_pair's_order": {"agree": 1, "disagree": 0}, "mean_difference": 0.098, "mean_absolute_difference_as_percent_of_the_mean_size": 6.7, "mean_absolute_difference_in_changes_between_members_as_percent_of_their_mean_size": 12.3}, "RPBE against PBEsol": {"on_each_member's_sign": {"agree": 2, "disagree": 0}, "on_each_pair's_order": {"agree": 1, "disagree": 0}, "mean_difference": -0.086, "mean_absolute_difference_as_percent_of_the_mean_size": 5.9, "mean_absolute_difference_in_changes_between_members_as_percent_of_their_mean_size": 18.5}}}, {"quantity": "adsorption energy, in eV", "methods_and_checks": ["Plane-wave PAW in the DFT code. Sites and paths were searched on a learned potential that was corrected to each member's first method, and were converged in every semilocal one, while any hybrid's values are single points. An adsorption energy is from the clean slab and the free atom, and is negative where the atom binds. Against 26 measured adsorption energies of metal atoms, nearly all on metals, r²SCAN+rVV10's median error is 26% (0.53 eV; always guessing the measured median gives 15%), and it binds too strongly in 21. That misses our mark of 10%."], "members": [{"member": "Mo(100)", "note": "Its own record lists a doubt.", "PBEsol": -2.391, "r²SCAN+rVV10": -2.421, "RPBE": -1.515}, {"member": "Mo(110)", "r²SCAN+rVV10": -1.91, "PBEsol": -1.814, "RPBE": -1.128}, {"member": "Mo(211)", "note": "Its own record lists a doubt.", "r²SCAN+rVV10": -2.385, "PBEsol": -2.277, "RPBE": -1.464}], "agreement": {"margin": 0.02, "all methods": {"on_each_member's_sign": {"agree": 3, "disagree": 0}, "on_each_pair's_order": {"agree": 3, "disagree": 0}}, "r²SCAN+rVV10 against PBEsol": {"on_each_member's_sign": {"agree": 3, "disagree": 0}, "on_each_pair's_order": {"agree": 3, "disagree": 0}, "mean_difference": -0.078, "mean_absolute_difference_as_percent_of_the_mean_size": 3.6, "mean_absolute_difference_in_changes_between_members_as_percent_of_their_mean_size": 13.5}, "RPBE against PBEsol": {"on_each_member's_sign": {"agree": 3, "disagree": 0}, "on_each_pair's_order": {"agree": 3, "disagree": 0}, "mean_difference": 0.792, "mean_absolute_difference_as_percent_of_the_mean_size": 36.6, "mean_absolute_difference_in_changes_between_members_as_percent_of_their_mean_size": 32.9}}}]}